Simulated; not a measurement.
{"formula": "La2Zn2O5", "space_group": "Pnma", "property": "point defect", "of": {"defect": "Zr on La's site"}, "method": {"name": "HSE06 supercell at one k-point, with the atoms held where r²SCAN left them after a search in PBEsol, and corrected for its size", "program": "VASP 6.6.1, with our DFT code for the band gap and the permittivities, and pydefect 0.10.1 for the correction"}, "notes": ["Charges from +1 to −1 were calculated, in a supercell of 144 atoms whose images lie 11.4 Å apart. There, at one mean-value k-point, away from Γ, VASP relaxed eleven defect structures with PBEsol, and then, with r²SCAN, the best at each charge that the defect held. A relaxation stops, often at its first step in the second functional, once it is predicted to gain under 4 meV more in the first or 8 meV in the second, and that gain is counted. One that runs out of steps may have up to 50 meV left. The size correction (after Kumagai and Oba) uses a static permittivity of 23 to 27 by axis.", "VASP then ran HSE06 on four of the defect's structures and on the perfect cell, with the atoms held. Those are the states that were stable in r²SCAN or might become so, with any other spin that lay lowest in PBEsol but that neither of the two could hold, and the hybrid hasn't tested any other charge. The valence-band top is the perfect cell's highest level, moved by r²SCAN's step from its k-point to the true top, and the gap of 3.4 eV is HSE06's by our DFT code.", "Only the nearest neighbours are listed, so longer bonds may be left out.", "The remaining notes are on the crystal's structure and ground state.", "The gap of an oxide of Zn, Cd, In or tetravalent Sn in r²SCAN is often half the real one."], "caution": "Some of these results are doubtful; see the notes after them.", "values": {"host_band_gap_eV": 3.4, "stable_charges": [1, -1], "transition_levels": [{"charges": "+1/-1", "above_valence_band_eV": 2.88, "below_conduction_band_eV": 0.52}]}, "structure": {"cell": {"a": 5.545, "b": 15.868, "c": 5.682}, "sites": [["La", "8d", 0.0288, 0.1133, 0.4882], ["Zn", "4a", 0, 0, 0], ["Zn", "4c", 0.0439, 0.25, 0.9487], ["O", "4c", 0.399, 0.25, 0.8775], ["O", "8d", 0.0353, 0.6415, 0.9189], ["O", "8d", 0.2143, 0.5174, 0.2878]], "relaxed_in": "r²SCAN", "starting_structure": "a calculated one from the Alexandria database"}, "ground_state": {"method": "r²SCAN", "program": "our DFT code", "energy_above_hull_meV_per_atom": 52, "magnetic_order": "none"}, "notes_on_the_results": {"notes": ["As the Fermi level rises through the gap, the defect's charge goes from +1 to −1. (+1/−1) lies 2.88 eV above the valence-band top and 0.52 eV below the conduction-band bottom. It takes more than one electron at once (negative U), and there the charge 0 lies 0.50 eV higher by a hydrogen-like estimate.", "Counting from the valence-band top, the study from r²SCAN's energies, in the same gap, has (+1/−1) at 2.78 eV.", "At a charge of +1, it has 6 O at 2.04 to 2.66 Å, where La had 6 O at 2.38 to 2.69 Å. At a charge of −1, it has 6 O at 2.07 to 2.56 Å, where La had 6 O at 2.38 to 2.69 Å, and one O atom has moved 1.6 Å away from the defect's site.", "Where Zr has a partly filled d or f shell, its levels are less sure, since its structures and spins come from semilocal functionals, and a hybrid too can misplace such a shell. At a charge of −1 the extra electrons spread widely from each of the search's usual starting structures that settled in PBEsol, whose conduction band lies too low. So four distorted starting structures were relaxed again at a k-point where that band lies 0.60 eV higher. The lowest structure that kept those electrons localised was relaxed in r²SCAN at the usual k-point, and kept them there too.", "HSE06 often makes so wide a gap too narrow, by a few tenths of an eV or, in the widest, by over 2 eV, so levels may lie further from one edge or both than is given, and one just inside the true gap may be missed."], "on_the_method": {"known_error": "Twenty donors' levels were 0.13 eV from measured ones on average, but the eight deeper than 0.1 eV were 0.3 off and the worst 1.2."}}, "run_times": {"this_property": ["Our DFT code, r²SCAN single point (36 atoms, 18 k-points): 64 s on 4 vCPUs (AMD EPYC 7R43).", "Our DFT code, HSE06 single point (36 atoms, 18 k-points): 6.5 min on 16 vCPUs (AMD EPYC).", "Our DFT code, r²SCAN single point with band energies (36 atoms, 36 k-points, bands at 4 k-points): 33 s on 4 vCPUs (Intel Xeon 6975P-C).", "Our DFT code, r²SCAN DFPT Γ-point phonons, permittivity and Born charges with their ground state (36 atoms, 32 k-points, further k-points of its own for the field's response): 10 s on one H100 GPU.", "pydefect, finite-size charge corrections, 22 runs: 2 to 11 s each on 4 vCPUs, summing to 87 s.", "Its runs, timed or not, include those on the perfect crystal, and the semilocal search for the defect's structures."]}}